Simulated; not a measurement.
{"formula": "Ag4P2S7", "space_group": "C2/c", "property": "pair of antisites", "of": {"defect": "P and S on each other's sites", "charge": 0}, "method": {"name": "r²SCAN supercell, relaxed in a fixed cell", "program": "dft", "known_error": "It wasn't checked against measurement; in our tests larger cells changed it by up to 0.52 eV, and may change it by more where the two atoms aren't neighbours or leave their sites."}, "notes": ["Two nearby atoms of unlike elements, from among P and S, were exchanged in a supercell of 78 atoms that repeats every 10.9 Å, and all atoms were relaxed in the fixed cell.", "Only the neutral defect was calculated, though in a crystal with a gap a charged one may cost less.", "An element's sites are numbered in the order in which the structure lists them.", "The remaining notes are on the crystal's structure and ground state.", "r²SCAN puts Cu's and Ag's filled d levels too high, so such a compound's gap is typically 0.6 to 1.1 eV too narrow, and can close."], "values": {"energy_to_exchange_two_nearby_atoms_eV": 3.48}, "structure": {"cell": {"a": 10.881, "b": 6.547, "c": 16.333, "beta": 106.73}, "sites": [["Ag", "8f", 0.0394, 0.2153, 0.0538], ["Ag", "8f", 0.2421, 0.2084, 0.662], ["P", "8f", 0.1088, 0.1779, 0.8567], ["S", "4e", 0, -0.0024, 0.25], ["S", "8f", 0.0047, 0.3654, 0.5993], ["S", "8f", 0.1731, 0.064, 0.4359], ["S", "8f", 0.2439, 0.1786, 0.1766]], "relaxed_in": "r²SCAN", "starting_structure": "a measured one from the Crystallography Open Database"}, "ground_state": {"method": "r²SCAN", "program": "dft", "energy_above_hull_meV_per_atom": 0, "magnetic_order": "none"}, "notes_on_the_results": {"notes": ["The cheapest pair is P–S1 (2.14 Å), whose exchange takes 3.48 eV.", "The mean distance to the atoms that were nearest to each site goes from 2.06 to 2.10 Å with S on P's site (1 P and 3 S, which end at 2.03 to 2.18 Å) and from 2.14 to 2.17 Å with P on S1's site (1 S and 1 P). The only distance that shortens by 0.4 Å or more, to under 3.6 Å, is Ag–P, from 3.37 to 2.91 Å.", "The crystal's gap in r²SCAN is 2.19 eV, and the swap leaves 2.0 empty states in it, about 1.6 eV above the valence band. Its filled levels lie up to about 0.1 eV above the valence band.", "A learned potential (PET-OMat) gave DFT its first guesses, and found no other low minimum by pushing the atoms around this pair, leaving aside any in which it goes back. Also relaxed: P–S4 (2.06 Å), 0.06 eV higher; P–S2 (2.01 Å), 0.20 eV higher; P–S3 (2.04 Å), 0.26 eV higher. The relaxation kept any symmetry that the pair has, which may be all that stops its atoms from going back."]}, "run_times": {"this_property": ["The learned potential PET-OMat, relaxations of a supercell with an antisite pair (78 atoms, 4 defect positions): 71 s on 16 vCPUs (Intel Xeon).", "r²SCAN relaxation in a fixed cell, 5 runs (78 atoms, 3 k-points): from 16 s (5 steps) to 44 s (10 steps) on 16 vCPUs, summing to 2.9 min.", "r²SCAN single point, 11 runs: from 12 s (26 atoms, 36 k-points) to 54 s (78 atoms, 3 k-points, spin-polarised) on 16 vCPUs (Intel Xeon), summing to 6.6 min.", "r²SCAN single point (26 atoms, 9 k-points): 7 s on 4 vCPUs (Intel Xeon).", "Together these used 2.9 vCPU-hours.", "Its runs, timed or not, include those on the perfect crystal."]}}